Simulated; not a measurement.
{"formula": "EuB2Se4", "space_group": "I422", "property": "refractive index and optical absorption", "method": {"name": "r²SCAN by independent particles, moved to HSE06's gap, without excitons, local fields, phonons or spin–orbit coupling", "program": "dft", "known_error": "Our tests don't cover a spectrum that fails its checks."}, "notes": ["Coordinates of k are in the reciprocal axes of the conventional cell.", "The remaining notes are on the crystal's structure and ground state.", "r²SCAN can make the volume of a compound of divalent Eu 5% too small.", "r²SCAN puts europium's filled 4f states too high, so the real gap may be much wider than r²SCAN's.", "r²SCAN can choose the wrong magnetic order, or give one to a crystal that really has none."], "caution": "Some of these results are doubtful; see the notes after them.", "structure": {"cell": {"a": 7.48, "c": 5.531}, "sites": [["Eu", "2a", 0, 0, 0], ["B", "4c", 0, 0.5, 0], ["Se", "8j", 0.1462, 0.6462, 0.25]], "relaxed_in": "r²SCAN", "starting_structure": "a calculated one, made by putting other elements into a structure from the Materials Project or the Crystallography Open Database and relaxing it with the learned potential PET-OMat"}, "values": {"refractive_index_at_589_nm": null, "onset_of_direct_absorption_at_1_per_μm_eV": null}, "ground_state": {"method": "r²SCAN", "program": "dft", "energy_above_hull_meV_per_atom": 36, "magnetic_order": "ferromagnetic", "kind_of_order_is_decided_in_this_method": false}, "notes_on_the_results": {"notes": ["The unshifted direct gap is under 0.15 eV. The dipoles grow as one over that gap, and a shift doesn't shrink them, so the absorption near the edge can be far too high. So none of the figures in these notes is given as a value.", "Optical spectrum by independent particles, in the DFT code with r²SCAN, without excitons, local fields, phonons or spin–orbit coupling. Every transition is moved up by 1.81 eV, which makes the least direct gap 1.89 eV, as in HSE06. The band gap in HSE06 is 1.87 eV, and without phonons nothing is absorbed between the two.", "The transition across r²SCAN's least direct gap, at the zone-boundary point k = (1, 0, 0), is forbidden or nearly so: its Kane energy 2|p|²/m is under 0.01 eV. No transition at that point up to 3.0 eV higher has a mean Kane energy of 1 eV.", "Averaged over polarisations, absorption reaches 1 per μm (10⁴ cm⁻¹) at 2.02 eV, which is 0.15 eV above the band gap of 1.87 eV, and 10 per μm at 5.01 eV. At 589 nm (2.10 eV) it is 1.8 per μm.", "Up to 9 eV, the mean ε₂, smoothed by 0.1 eV, has peaks of 1.1 at 3.3 eV, 8.6 at 6.9 eV and 10 at 7.8 eV.", "With the ions held, the mean permittivity is 5.38 in the static limit, for a long-wave index of 2.32 and a birefringence of 0.134. At 589 nm the mean refractive index is 2.44 (2.40 across c and 2.53 along c), with a birefringence of 0.137. That photon's energy lies above the direct gap, so the index there is the real part of a complex one, and can change fast with the wavelength. The mean index rises by 0.0342 from 656 to 486 nm, for an Abbe number of 42.1, which doesn't count, since the crystal absorbs at or near those wavelengths.", "Sunlight (AM1.5G) offers 17.8 mA/cm² above the band gap of 1.87 eV, of which a film 500 nm thick on a mirror, with no reflection at its front, absorbs 12.4. With only the radiative loss of a perfect absorber with that gap, the film's efficiency would be 17.8%.", "The shift exceeds the gap that it corrects, so the strength of the absorption near the edge is uncertain. In a magnet one shift for all transitions is crude, and those within an ion's own shell, which colour many such crystals, are missing. r²SCAN misplaces the f levels of Eu, so the transitions from or to them are unreliable.", "The remaining notes are on the crystal's structure and ground state.", "The magnetic order is undecided, since the lowest states are too close to rank with confidence.", "The gap depends on the order: in r²SCAN and on the same k-points, another state, with opposed spins and no net moment, has a gap of 0.21 eV."]}, "run_times": {"this_property": ["HSE06 single point with band energies (7 atoms, 45 k-points, bands at 4 k-points, spin-polarised): 28 s on 16 vCPUs (Intel Xeon).", "r²SCAN single point with independent-particle optics (7 atoms, 768 k-points, 384-point k-mesh for the optics, 89 bands, k·p interpolation between the k-points, spin-polarised): 5.0 min on 4 vCPUs (Intel Xeon).", "r²SCAN single point with independent-particle optics (7 atoms, 768 k-points, 1 k-point for the optics, 22 empty bands, spin-polarised): 5.2 min on 4 vCPUs (Intel Xeon).", "Together these used 48 vCPU-minutes."]}}